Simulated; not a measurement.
{"formula": "CaBiCoO5", "space_group": "P2_1/c", "property": "relaxed structure and formation energy", "method": {"name": "r²SCAN+U (U = 2.3 eV on Co)", "program": "dft", "known_error": "On oxides and halides with a U in our tests, it missed measured formation enthalpies by 0.03 eV per atom and volumes by 1% on average. Its competing phases and elements may have used any of our builds. Put on one zero, their energies agreed within 0.13 meV per atom in nine of ten, but about one magnetic run in fifty ended in another state."}, "notes": ["The values with spin–orbit coupling rest on a further run, with no atom moved and the spins started along c. All the others leave it out. In our tests on four compounds of Pb, formation energies lay 0.12 eV per atom below measured enthalpies on average without the coupling, and 0.03 below with it.", "The hull is built from a list of measured and predicted phases of these elements, in the same method. Most of those were relaxed by a learned potential and then loosely by DFT, which in a few left the potential's cell as it was.", "The energies of the metals with a U, and of O₂, F₂ and Cl₂, each have a shift that is fitted to measured formation enthalpies.", "A label such as O1 counts that element's sites, in the structure's order.", "The formation energy is relative to fcc Ca, rhombohedral Bi, Co's fitted energy and O₂'s fitted energy.", "In our tests on oxides, the gap in r²SCAN with a U missed measured ones by 0.5 eV on average, and was about as often too wide as too narrow.", "r²SCAN+U can choose the wrong magnetic order, or give one to a crystal that really has none."], "caution": "Some of these results are doubtful; see the notes after them.", "values": {"formation_energy_eV_per_atom": -1.613, "energy_above_hull_meV_per_atom": 113, "band_gap_eV": 1.47, "gap_is_direct": false, "least_direct_gap_eV": 1.52, "density_g_per_cm3": 5.3, "volume_Å3_per_atom": 15.18, "magnetic_order": "antiferromagnetic", "kind_of_order_is_decided_in_this_method": false, "net_moment_μB_per_formula_unit": 0.0, "formation_energy_with_spin_orbit_eV_per_atom": -1.556, "band_gap_with_spin_orbit_eV": 1.5, "dimensions_of_bonding": 3, "is_polar": false, "nearest_neighbours_Å": {"Co–O": 1.83, "Bi–O": 2.06, "Ca–O": 2.23}, "neighbours": {"Ca": "6 O at 2.23 to 2.54 Å", "Bi": "6 O at 2.06 to 2.18 Å", "Co": "5 O (4 at 1.83 to 1.93 and 1 at 2.38 Å) [distorted CoO₅ trigonal bipyramid]", "O1, O2 and O5": "1 Co at 1.85 to 1.93 Å, 1 Bi at 2.06 to 2.12 Å and 1 Ca at 2.23 to 2.30 Å", "O3": "2 Bi at 2.13 and 2.18 Å and 2 Ca at 2.38 and 2.54 Å", "O4": "2 Co at 1.83 and 2.38 Å, 1 Bi at 2.16 Å and 1 Ca at 2.52 Å"}, "shortest_distances_of_other_pairs_Å": {"Bi–Co": 3.06, "Co–Co": 3.07, "Bi–Bi": 3.31, "Ca–Co": 3.48, "Ca–Bi": 3.54, "Ca–Ca": 3.6}, "lowest_mixture_of_other_formulas": [{"formula": "Ca2Bi2O7", "space_group": "Imma", "share_of_atoms": 0.688, "formation_energy_eV_per_atom": -1.955, "structure_is_by_analogy": true}, {"formula": "Co3O4", "space_group": "Fd-3m", "share_of_atoms": 0.292, "formation_energy_eV_per_atom": -1.309, "structure_is_from": "the Materials Project"}, {"formula": "O2", "share_of_atoms": 0.021}], "energy_above_that_mixture_meV_per_atom": 113}, "structure": {"cell": {"a": 5.816, "b": 10.404, "c": 8.397, "beta": 106.98}, "sites": [["Ca", "4e", 0.0304, 0.0987, 0.1808], ["Bi", "4e", 0.4901, 0.1017, 0.8465], ["Co", "4e", 0.3847, 0.6176, 0.0561], ["O", "4e", 0.2197, 0.7219, 0.5252], ["O", "4e", 0.2412, 0.5249, 0.1897], ["O", "4e", 0.2826, 0.044, 0.0129], ["O", "4e", 0.3434, 0.556, 0.845], ["O", "4e", 0.3393, 0.2173, 0.3257]], "relaxed_in": "r²SCAN+U (U = 2.3 eV on Co)", "before_relaxation": {"source": "a calculated one from the Materials Project", "space_group": "P2_1/c", "cell": {"a": 5.875, "b": 10.706, "c": 8.424, "beta": 107.46}, "sites": [["Ca", "4e", 0.0387, 0.094, 0.1901], ["Bi", "4e", 0.4925, 0.1009, 0.8461], ["Co", "4e", 0.3622, 0.6275, 0.0469], ["O", "4e", 0.2067, 0.718, 0.5171], ["O", "4e", 0.2436, 0.5287, 0.183], ["O", "4e", 0.2763, 0.0425, 0.0085], ["O", "4e", 0.323, 0.5663, 0.8381], ["O", "4e", 0.352, 0.2135, 0.3375]]}}, "notes_on_the_results": {"notes": ["DFT reaches this structure both by itself and after a learned potential has taken the relaxation's first steps. No distortion of lower symmetry was looked for, except any that an order of spins or orbitals brings, so the crystal may be unstable against one.", "Through its 6 O, Ca shares edges with 1 Ca, 3 Bi and 1 Co, and corners with 2 Bi and 3 Co. Through its 6 O, Bi shares edges with 3 Ca, 1 Bi and 2 Co, and corners with 2 Ca and 1 Co. Through its 5 O, Co shares edges with 1 Ca, 2 Bi and 1 Co, and corners with 3 Ca and 1 Bi.", "No other structure of this formula was found to lie lower.", "Occupations of the d shells' natural orbitals, out of 1 for each spin, with U = 2.3 eV on Co: Co, majority 1.00 × 2, 0.99 × 3 and minority 0.97, 0.33, 0.29, 0.22, 0.17.", "The electrons with a U may settle in several states, and this is the lowest that a search found in this cell.", "The band gap is indirect, from a point near k = (0.11, 0.17, −0.44) to Γ. The least direct gap lies at Γ. Here k is in the reciprocal axes of the conventional cell."]}, "run_times": {"relaxation_and_ground_state": ["The learned potential PET-OMat, first guess at the structure, which DFT may not use (32 atoms): 11 s on 4 vCPUs (AMD EPYC).", "r²SCAN+U single point, 9 runs (32 atoms): from 24 s (12 k-points, spin-polarised, light settings) to 2.2 min (90 k-points, spin-polarised) on 4 vCPUs, summing to 7.7 min.", "r²SCAN+U single point (32 atoms, 90 k-points, spin-polarised): 23 s on 16 vCPUs (AMD EPYC).", "r²SCAN+U search for the lowest filling of the orbitals, 3 runs (32 atoms, 6 k-points, spin-polarised, light settings): 27 s to 2.3 min each on 4 vCPUs, summing to 4.9 min.", "r²SCAN+U relaxation, 3 runs (32 atoms): from 57 s (20 k-points, spin-polarised, 7 steps) to 3.1 min (20 k-points, 9 steps) on 4 vCPUs, summing to 5.1 min.", "r²SCAN+U single point (32 atoms, 20 k-points, light settings): 27 s on 4 vCPUs (AMD EPYC).", "r²SCAN+U single point, 16 runs (spin-polarised, light settings): from 11 s (32 atoms, 20 k-points) to 28 s (64 atoms, 12 k-points) on 16 vCPUs (AMD EPYC), summing to 4.8 min.", "r²SCAN+U single point with band energies, 2 runs (32 atoms, 90 k-points, spin-polarised): 52 s (bands at 44 k-points) and 66 s (bands at 93 k-points) on 16 vCPUs (AMD EPYC).", "r²SCAN+U single point with band energies (32 atoms, 90 k-points, bands at 30 k-points, spin-polarised): 5 s on one H100 GPU.", "r²SCAN+U single point with band energies (32 atoms, 12 k-points, bands at 14 k-points, spin-polarised): 33 s on 4 vCPUs (AMD EPYC 9R45).", "r²SCAN+U+SOC single point with band energies (32 atoms, 12 k-points, bands at 14 k-points): 3.8 min on 16 vCPUs (AMD EPYC).", "Together these used 4.2 vCPU-hours and 5 s of an H100."]}}